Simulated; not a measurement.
{"formula": "RbAgCdCl4", "space_group": "P2_1/m", "property": "band gap", "method": {"name": "HSE06, without phonons or spin–orbit coupling, but for the values that name the coupling", "program": "dft", "known_error": "In our tests on 80 compounds of Cu or Ag, HSE06 missed the measured gap by 0.35 eV on average, and was usually too narrow."}, "notes": ["Coordinates of k are in the reciprocal axes of the conventional cell."], "values": {"band_gap_eV": 3.78, "gap_type": "indirect, but nearly direct", "valence_top_at": "zone-boundary point k = (0, 0, 0.5)", "conduction_bottom_at": "Γ", "least_direct_gap_eV": 3.81, "least_direct_gap_at": "Γ", "band_gap_with_spin_orbit_eV": 3.76}, "structure": {"cell": {"a": 6.384, "b": 7.018, "c": 8.86, "beta": 103.9}, "sites": [["Rb", "2e", 0.2226, 0.25, 0.0481], ["Ag", "2e", 0.1581, 0.25, 0.5183], ["Cd", "2e", 0.7523, 0.25, 0.6633], ["Cl", "2e", 0.498, 0.25, 0.4108], ["Cl", "2e", 0.6545, 0.25, 0.9137], ["Cl", "4f", 0.0461, -0.0022, 0.7135]], "relaxed_in": "r²SCAN+rVV10", "starting_structure": "a calculated one from the Alexandria database"}, "ground_state": {"method": "r²SCAN+rVV10", "program": "dft", "energy_above_hull_meV_per_atom": 84, "band_gap_eV": 2.79, "magnetic_order": "none"}, "notes_on_the_results": {"notes": ["The gap with spin–orbit coupling is HSE06's, less the 0.02 eV that the coupling takes from the gap in r²SCAN on this structure."]}, "run_times": {"this_property": ["HSE06 single point with band energies (14 atoms, 24 k-points, bands at 5 k-points): 86 s on 16 vCPUs (Intel Xeon).", "r²SCAN single point, 2 runs (14 atoms): 18 s (24 k-points) and 43 s (96 k-points) on 4 vCPUs (Intel Xeon).", "r²SCAN single point with band energies, 2 runs (14 atoms, 24 k-points): 7 s (bands at 35 k-points) and 15 s (bands at 85 k-points) on 16 vCPUs (Intel Xeon).", "r²SCAN+SOC single point with band energies (14 atoms, 24 k-points, with a search for the band edges over many further k-points): 20 s on 16 vCPUs (Intel Xeon).", "Together these used 38 vCPU-minutes.", "Of these, the runs added for a study of the band edges with spin–orbit coupling (methods run: r²SCAN, r²SCAN+SOC) used 15 vCPU-minutes.", "A calculation may also rest on runs that weren't added for it."]}}